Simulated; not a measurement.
{"formula": "Y2Pd5Cu5", "space_group": "Pmmm", "property": "plasma frequency and Fermi velocity", "method": {"name": "r²SCAN", "program": "The DFT code and BoltzTraP2 26.3.1", "known_error": "In our tests on 28 metals, its plasma frequencies missed the measured ones by 13% in the median and were mostly too high, most of all in the magnets Fe and FeSn, at 1.7 and 2.6 times the measured."}, "notes": ["BoltzTraP2 interpolated the bands from 1260 irreducible k-points. The sums over the Fermi surface are at 300 K, without spin–orbit coupling. The plasma frequency is Drude's, unscreened. All electrons are taken to have one mean free path λ, which isn't calculated. Correlations that make electrons heavier are left out."], "caution": "The crystal's structure or ground state is in some doubt; see the notes after the results.", "values": {"plasma_frequency_eV": 4.56, "rms_fermi_velocity_1e5_m_per_s": 6.9, "resistivity_times_mean_free_path_1e-16_ohm_m2": 16.8, "lowest_plasma_frequency_eV": 4.18, "highest_plasma_frequency_eV": 4.78, "resistivity_times_mean_free_path_along_best_axis_1e-16_ohm_m2": 15.7, "resistivity_times_mean_free_path_along_worst_axis_1e-16_ohm_m2": 19.3}, "structure": {"cell": {"a": 4.319, "b": 4.999, "c": 8.917}, "sites": [["Y", "1a", 0, 0, 0], ["Y", "1g", 0, 0.5, 0.5], ["Pd", "1d", 0.5, 0, 0.5], ["Pd", "2q", 0, 0, 0.3224], ["Pd", "2r", 0, 0.5, 0.1651], ["Cu", "1f", 0.5, 0.5, 0], ["Cu", "4v", 0.5, 0.2498, 0.2425]], "relaxed_in": "r²SCAN", "starting_structure": "a calculated one from the Alexandria database"}, "ground_state": {"method": "r²SCAN", "program": "dft", "energy_above_hull_meV_per_atom": 38, "magnetic_order": "none"}, "notes_on_the_results": {"notes": ["The plasma frequency is 4.78 eV along a, 4.70 along b and 4.18 along c, with a root mean square of 4.56. On their own k-mesh, these sums have 0.27 states per eV and atom at the Fermi level.", "The resistivity times λ is 15.7 × 10⁻¹⁶ Ω m² along a, 15.8 along b and 19.3 along c, with a harmonic mean of 16.8.", "The remaining notes are on the crystal's structure and ground state.", "Learned potentials relaxed some other structures of this formula and put them higher, and DFT didn't calculate them, so one may still be lower."]}, "run_times": {"this_property": ["r²SCAN single point with band energies, 8 runs (12 atoms, 252 k-points): from 12 s (bands at 80 k-points) to 28 s (bands at 320 k-points) on 16 vCPUs (AMD EPYC), summing to 2.8 min.", "BoltzTraP2, band interpolation and Boltzmann transport, 4 runs (12 atoms, 5 bands): from 5 s (80 irreducible k-points) to 10 s (1,260 irreducible k-points) on 4 vCPUs (Intel Xeon), summing to 27 s.", "Together these used 47 vCPU-minutes."]}}